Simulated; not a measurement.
{"material": "amorphous ErScO₃ on GaN", "family": "amorphous insulators on GaN and silicon carbide", "design": {"channel": "GaN", "host": "Sc", "guest": "Er", "share": 0.5, "nitrogen": 0}, "what": "one periodic stack of amorphous ErScO₃ and GaN(0001), with two interfaces", "formula": "Er21Ga120Sc21H18N120O72", "method": "Quenched from the melt with the learned potential PET-MAD, and partly relaxed in r²SCAN (our DFT code) with the channel's inner planes held. The barriers use this stack's line-up, HSE06 edges for the channel, and dielectric-dependent PBE0 edges for the vibrating glass. The channel is two mirrored halves, whose backs are capped with hydrogen and face each other across a gap.", "check_against_measurements": {"summary": "Barriers for holes were compared with 18 photoemission values from three groups, mostly of simple oxides on GaN. A change of insulator within one group's values was 0.63 eV off, against 1.03 eV for predicting no change, but among the metal oxides alone it was hardly better than predicting no change. Barriers for electrons failed the same check (1.6 eV off, no better than no change), and oxynitrides, the interface's own dipole and the other properties are unchecked.", "properties": {"barrier for holes": {"bar": "missed, with an error in a change of 0.63 eV, where 0.5 was allowed and predicting no change gives 1.03", "least_change_taken_as_resolved": "0.65 eV"}}, "failed": {"barrier for electrons": "an error in a change of 1.63 eV, against a bar of 0.50 and 1.60 for predicting no change"}}, "known_limit": "Against 12 measured cases on GaN and SiC, ten of this method's conduction edges were within about 0.8 eV, as often high as low. MgO's was about 3 eV too low, and that of an oxide of Al and Ti 1.5 eV too high. So a change in the barrier for electrons between insulators was no better than predicting none. Where our DFT code holds a lanthanide's 4f shell in the core, it uses pslibrary's PAW files with an added f projector. That projector was set by agreement with VASP, so a repeat in VASP isn't wholly independent.", "caveats": ["The learned potential treated Er as Y. DFT has Er with its 4f shell in the core, so the edges leave out any 4f levels.", "By our own rule, a cell is partly crystallised if its cations' strongest Bragg peak is over half a perfect crystal's. Glassy ones have 0.15 to 0.4 of it, and some lie between.", "The hybrid's gaps of these glasses can miss those of real films by about 2 eV either way. Silica's is 9.9 eV against a measured 8.9 (Afanas'ev and Stesmans, 2000), and MgO's barriers on GaN are 2.3 eV for holes and 0.1 for electrons, against a measured 1.2 and 2.8 (Supardan and colleagues, 2019)."], "quench_ps": 13.8, "partly_crystallised": false, "strongest_bragg_peak_of_the_cations": 0.284, "barriers_ev": {"electrons": 1.426, "holes": 1.088}, "r2scan_gap_at_one_k_point_ev": 2.167, "largest_force_left_ev_angstrom": 0.086, "structure_from_learned_potential": {"lattice_angstrom": [[9.567, 5.524, 0.0], [-9.567, 5.524, 0.0], [0.0, 0.0, 47.09]], "sites_fractional": [["Ga", 0.9992, 0.4985, 0.5983], ["Ga", 0.1676, 0.8354, 0.5972], ["Ga", 1.0, 0.0023, 0.5954], ["Ga", 0.1685, 0.3354, 0.5957], ["Ga", 0.3384, 0.6743, 0.5981], ["Ga", 0.3299, 0.1692, 0.5963], ["Ga", 0.5008, 0.501, 0.5874], ["Ga", 0.6683, 0.8387, 0.5954], ["Ga", 0.4976, 0.0049, 0.5948], ["Ga", 0.6684, 0.3319, 0.5955], ["Ga", 0.8337, 0.666, 0.5971], ["Ga", 0.8344, 0.1672, 0.5948], ["N", 0.1681, 0.6664, 0.5841], ["N", 0.3297, 0.0021, 0.5817], ["N", 0.1653, 0.1695, 0.5816], ["N", 0.3347, 0.5046, 0.5825], ["N", 0.5004, 0.8368, 0.5822], ["N", 0.5017, 0.334, 0.5818], ["N", 0.6689, 0.6693, 0.5824], ["N", 0.8336, 0.0014, 0.5811], ["N", 0.6678, 0.1678, 0.5816], ["N", 0.8341, 0.5015, 0.5827], ["N", 0.9983, 0.8324, 0.5832], ["N", 0.0025, 0.3364, 0.5823], ["Ga", 0.1665, 0.6665, 0.5419], ["Ga", 0.3322, 0.9997, 0.5408], ["Ga", 0.1664, 0.1668, 0.5406], ["Ga", 0.3311, 0.5008, 0.54], ["Ga", 0.4997, 0.8336, 0.5409], ["Ga", 0.5001, 0.3309, 0.5398], ["Ga", 0.6697, 0.6693, 0.5399], ["Ga", 0.8338, 0.0007, 0.5403], ["Ga", 0.6669, 0.1664, 0.5404], ["Ga", 0.8341, 0.5004, 0.5412], ["Ga", 0.0004, 0.8334, 0.5413], ["Ga", 0.0001, 0.3342, 0.5409], ["N", 0.0, 0.5, 0.5271], ["N", 0.1667, 0.8333, 0.5271], ["N", 0.0, 0.0, 0.5271], ["N", 0.1667, 0.3333, 0.5271], ["N", 0.3333, 0.6667, 0.5271], ["N", 0.3333, 0.1667, 0.5271], ["N", 0.5, 0.5, 0.5271], ["N", 0.6667, 0.8333, 0.5271], ["N", 0.5, 0.0, 0.5271], ["N", 0.6667, 0.3333, 0.5271], ["N", 0.8333, 0.6667, 0.5271], ["N", 0.8333, 0.1667, 0.5271], ["Ga", 0.0, 0.5, 0.4855], ["Ga", 0.1667, 0.8333, 0.4855], ["Ga", 0.0, 0.0, 0.4855], ["Ga", 0.1667, 0.3333, 0.4855], ["Ga", 0.3333, 0.6667, 0.4855], ["Ga", 0.3333, 0.1667, 0.4855], ["Ga", 0.5, 0.5, 0.4855], ["Ga", 0.6667, 0.8333, 0.4855], ["Ga", 0.5, 0.0, 0.4855], ["Ga", 0.6667, 0.3333, 0.4855], ["Ga", 0.8333, 0.6667, 0.4855], ["Ga", 0.8333, 0.1667, 0.4855], ["N", 0.1667, 0.6667, 0.4719], ["N", 0.3333, 1.0, 0.4719], ["N", 0.1667, 0.1667, 0.4719], ["N", 0.3333, 0.5, 0.4719], ["N", 0.5, 0.8333, 0.4719], ["N", 0.5, 0.3333, 0.4719], ["N", 0.6667, 0.6667, 0.4719], ["N", 0.8333, 1.0, 0.4719], ["N", 0.6667, 0.1667, 0.4719], ["N", 0.8333, 0.5, 0.4719], ["N", 0.0, 0.8333, 0.4719], ["N", 1.0, 0.3333, 0.4719], ["Ga", 0.1667, 0.6667, 0.4304], ["Ga", 0.3333, 1.0, 0.4304], ["Ga", 0.1667, 0.1667, 0.4304], ["Ga", 0.3333, 0.5, 0.4304], ["Ga", 0.5, 0.8333, 0.4304], ["Ga", 0.5, 0.3333, 0.4304], ["Ga", 0.6667, 0.6667, 0.4304], ["Ga", 0.8333, 1.0, 0.4304], ["Ga", 0.6667, 0.1667, 0.4304], ["Ga", 0.8333, 0.5, 0.4304], ["Ga", 0.0, 0.8333, 0.4304], ["Ga", 1.0, 0.3333, 0.4304], ["N", 0.0, 0.5, 0.4168], ["N", 0.1667, 0.8333, 0.4168], ["N", 0.0, 0.0, 0.4168], ["N", 0.1667, 0.3333, 0.4168], ["N", 0.3333, 0.6667, 0.4168], ["N", 0.3333, 0.1667, 0.4168], ["N", 0.5, 0.5, 0.4168], ["N", 0.6667, 0.8333, 0.4168], ["N", 0.5, 0.0, 0.4168], ["N", 0.6667, 0.3333, 0.4168], ["N", 0.8333, 0.6667, 0.4168], ["N", 0.8333, 0.1667, 0.4168], ["Ga", 0.0, 0.5, 0.3752], ["Ga", 0.1667, 0.8333, 0.3752], ["Ga", 0.0, 0.0, 0.3752], ["Ga", 0.1667, 0.3333, 0.3752], ["Ga", 0.3333, 0.6667, 0.3752], ["Ga", 0.3333, 0.1667, 0.3752], ["Ga", 0.5, 0.5, 0.3752], ["Ga", 0.6667, 0.8333, 0.3752], ["Ga", 0.5, 0.0, 0.3752], ["Ga", 0.6667, 0.3333, 0.3752], ["Ga", 0.8333, 0.6667, 0.3752], ["Ga", 0.8333, 0.1667, 0.3752], ["N", 0.1667, 0.6667, 0.3616], ["N", 0.3333, 1.0, 0.3616], ["N", 0.1667, 0.1667, 0.3616], ["N", 0.3333, 0.5, 0.3616], ["N", 0.5, 0.8333, 0.3616], ["N", 0.5, 0.3333, 0.3616], ["N", 0.6667, 0.6667, 0.3616], ["N", 0.8333, 1.0, 0.3616], ["N", 0.6667, 0.1667, 0.3616], ["N", 0.8333, 0.5, 0.3616], ["N", 0.0, 0.8333, 0.3616], ["N", 1.0, 0.3333, 0.3616], ["H", 0.3333, 1.0, 0.34], ["H", 0.1667, 0.1667, 0.34], ["H", 0.3333, 0.5, 0.34], ["H", 0.5, 0.8333, 0.34], ["H", 0.6667, 0.6667, 0.34], ["H", 0.6667, 0.1667, 0.34], ["H", 0.8333, 0.5, 0.34], ["H", 0.0, 0.8333, 0.34], ["H", 1.0, 0.3333, 0.34], ["Ga", 0.9997, 0.4971, 0.9996], ["Ga", 0.1655, 0.831, 0.9992], ["Ga", 0.0021, 0.9982, 0.0005], ["Ga", 0.1657, 0.3295, 0.0011], ["Ga", 0.3357, 0.6666, 0.9993], ["Ga", 0.3301, 0.1654, 0.9966], ["Ga", 0.5013, 0.5022, 0.0003], ["Ga", 0.6684, 0.8331, 0.9997], ["Ga", 0.4952, 0.9949, 0.0023], ["Ga", 0.6622, 0.3357, 0.9975], ["Ga", 0.8323, 0.6642, 0.9992], ["Ga", 0.8352, 0.1668, 0.003], ["N", 0.1684, 0.6666, 0.013], ["N", 0.3295, 0.0002, 0.013], ["N", 0.1676, 0.1638, 0.0138], ["N", 0.3326, 0.4991, 0.0134], ["N", 0.5013, 0.831, 0.0142], ["N", 0.4957, 0.3307, 0.0123], ["N", 0.6681, 0.6663, 0.014], ["N", 0.835, 0.9984, 0.0141], ["N", 0.6645, 0.1685, 0.0128], ["N", 0.8304, 0.4961, 0.0126], ["N", 0.9998, 0.8306, 0.0135], ["N", 0.001, 0.3338, 0.0148], ["Ga", 0.1673, 0.667, 0.0547], ["Ga", 0.3319, 0.0005, 0.0547], ["Ga", 0.1674, 0.1662, 0.055], ["Ga", 0.3335, 0.5002, 0.0549], ["Ga", 0.5003, 0.8324, 0.0553], ["Ga", 0.4992, 0.3323, 0.0543], ["Ga", 0.6673, 0.6667, 0.055], ["Ga", 0.8336, 0.9991, 0.0554], ["Ga", 0.6663, 0.1678, 0.0549], ["Ga", 0.8327, 0.4992, 0.0544], ["Ga", 0.0, 0.8327, 0.0549], ["Ga", 0.0007, 0.3342, 0.0557], ["N", 0.0, 0.5, 0.0687], ["N", 0.1667, 0.8333, 0.0687], ["N", 0.0, 0.0, 0.0687], ["N", 0.1667, 0.3333, 0.0687], ["N", 0.3333, 0.6667, 0.0687], ["N", 0.3333, 0.1667, 0.0687], ["N", 0.5, 0.5, 0.0687], ["N", 0.6667, 0.8333, 0.0687], ["N", 0.5, 0.0, 0.0687], ["N", 0.6667, 0.3333, 0.0687], ["N", 0.8333, 0.6667, 0.0687], ["N", 0.8333, 0.1667, 0.0687], ["Ga", 0.0, 0.5, 0.1103], ["Ga", 0.1667, 0.8333, 0.1103], ["Ga", 0.0, 0.0, 0.1103], ["Ga", 0.1667, 0.3333, 0.1103], ["Ga", 0.3333, 0.6667, 0.1103], ["Ga", 0.3333, 0.1667, 0.1103], ["Ga", 0.5, 0.5, 0.1103], ["Ga", 0.6667, 0.8333, 0.1103], ["Ga", 0.5, 0.0, 0.1103], ["Ga", 0.6667, 0.3333, 0.1103], ["Ga", 0.8333, 0.6667, 0.1103], ["Ga", 0.8333, 0.1667, 0.1103], ["N", 0.1667, 0.6667, 0.1239], ["N", 0.3333, 1.0, 0.1239], ["N", 0.1667, 0.1667, 0.1239], ["N", 0.3333, 0.5, 0.1239], ["N", 0.5, 0.8333, 0.1239], ["N", 0.5, 0.3333, 0.1239], ["N", 0.6667, 0.6667, 0.1239], ["N", 0.8333, 1.0, 0.1239], ["N", 0.6667, 0.1667, 0.1239], ["N", 0.8333, 0.5, 0.1239], ["N", 0.0, 0.8333, 0.1239], ["N", 1.0, 0.3333, 0.1239], ["Ga", 0.1667, 0.6667, 0.1655], ["Ga", 0.3333, 1.0, 0.1655], ["Ga", 0.1667, 0.1667, 0.1655], ["Ga", 0.3333, 0.5, 0.1655], ["Ga", 0.5, 0.8333, 0.1655], ["Ga", 0.5, 0.3333, 0.1655], ["Ga", 0.6667, 0.6667, 0.1655], ["Ga", 0.8333, 1.0, 0.1655], ["Ga", 0.6667, 0.1667, 0.1655], ["Ga", 0.8333, 0.5, 0.1655], ["Ga", 0.0, 0.8333, 0.1655], ["Ga", 1.0, 0.3333, 0.1655], ["N", 0.0, 0.5, 0.1791], ["N", 0.1667, 0.8333, 0.1791], ["N", 0.0, 0.0, 0.1791], ["N", 0.1667, 0.3333, 0.1791], ["N", 0.3333, 0.6667, 0.1791], ["N", 0.3333, 0.1667, 0.1791], ["N", 0.5, 0.5, 0.1791], ["N", 0.6667, 0.8333, 0.1791], ["N", 0.5, 0.0, 0.1791], ["N", 0.6667, 0.3333, 0.1791], ["N", 0.8333, 0.6667, 0.1791], ["N", 0.8333, 0.1667, 0.1791], ["Ga", 0.0, 0.5, 0.2206], ["Ga", 0.1667, 0.8333, 0.2206], ["Ga", 0.0, 0.0, 0.2206], ["Ga", 0.1667, 0.3333, 0.2206], ["Ga", 0.3333, 0.6667, 0.2206], ["Ga", 0.3333, 0.1667, 0.2206], ["Ga", 0.5, 0.5, 0.2206], ["Ga", 0.6667, 0.8333, 0.2206], ["Ga", 0.5, 0.0, 0.2206], ["Ga", 0.6667, 0.3333, 0.2206], ["Ga", 0.8333, 0.6667, 0.2206], ["Ga", 0.8333, 0.1667, 0.2206], ["N", 0.1667, 0.6667, 0.2342], ["N", 0.3333, 1.0, 0.2342], ["N", 0.1667, 0.1667, 0.2342], ["N", 0.3333, 0.5, 0.2342], ["N", 0.5, 0.8333, 0.2342], ["N", 0.5, 0.3333, 0.2342], ["N", 0.6667, 0.6667, 0.2342], ["N", 0.8333, 1.0, 0.2342], ["N", 0.6667, 0.1667, 0.2342], ["N", 0.8333, 0.5, 0.2342], ["N", 0.0, 0.8333, 0.2342], ["N", 1.0, 0.3333, 0.2342], ["H", 0.3333, 1.0, 0.2559], ["H", 0.1667, 0.1667, 0.2559], ["H", 0.3333, 0.5, 0.2559], ["H", 0.5, 0.8333, 0.2559], ["H", 0.6667, 0.6667, 0.2559], ["H", 0.6667, 0.1667, 0.2559], ["H", 0.8333, 0.5, 0.2559], ["H", 0.0, 0.8333, 0.2559], ["H", 1.0, 0.3333, 0.2559], ["O", 0.0253, 0.2997, 0.9107], ["O", 0.353, 0.6709, 0.9597], ["Er", 0.2956, 0.0574, 0.7916], ["O", 0.8495, 0.6723, 0.9604], ["O", 0.4494, 0.9894, 0.8065], ["Er", 0.8784, 0.5388, 0.8079], ["O", 0.492, 0.9881, 0.9633], ["Er", 0.0457, 0.0026, 0.7191], ["O", 0.8273, 0.5845, 0.7661], ["O", 0.616, 0.9036, 0.8464], ["O", 0.5959, 0.4224, 0.8881], ["O", 0.0064, 0.8409, 0.6886], ["O", 0.4941, 0.5826, 0.8432], ["O", 0.8497, 0.1804, 0.6339], ["Er", 0.8366, 0.8489, 0.6623], ["O", 0.0131, 0.5046, 0.9611], ["O", 0.4849, 0.0104, 0.6333], ["O", 0.4858, 0.4725, 0.6699], ["O", 0.6765, 0.8417, 0.6339], ["O", 0.978, 0.4162, 0.7514], ["Er", 0.0212, 0.6696, 0.6645], ["O", 0.3058, 0.9967, 0.9064], ["Sc", 0.5211, 0.6716, 0.9364], ["O", 0.4128, 0.7402, 0.7473], ["O", 0.9625, 0.6471, 0.8469], ["Sc", 0.0129, 0.1882, 0.6542], ["Er", 0.7185, 0.3085, 0.8867], ["O", 0.2115, 0.9971, 0.8348], ["Er", 0.6071, 0.3996, 0.7724], ["Er", 0.3579, 0.9828, 0.861], ["O", 0.8875, 0.0072, 0.9123], ["Sc", 0.0885, 0.6219, 0.8737], ["O", 0.1634, 0.6557, 0.9146], ["O", 0.8312, 0.8251, 0.846], ["O", 0.6686, 0.3291, 0.6348], ["Er", 0.3317, 0.0316, 0.6587], ["O", 0.4223, 0.2732, 0.7989], ["Sc", 0.6624, 0.4736, 0.657], ["O", 0.53, 0.4864, 0.7375], ["O", 0.6897, 0.7286, 0.9073], ["O", 0.8316, 0.245, 0.8581], ["Er", 0.3737, 0.6291, 0.8727], ["Sc", 0.8633, 0.9836, 0.7742], ["O", 0.4408, 0.1954, 0.6953], ["O", 0.3173, 0.1643, 0.9563], ["Sc", 0.842, 0.8313, 0.9376], ["Sc", 0.4108, 0.3515, 0.7064], ["O", 0.649, 0.8312, 0.6951], ["Er", 0.4706, 0.3563, 0.9317], ["Er", 0.8836, 0.5173, 0.7286], ["O", 0.3864, 0.8934, 0.6907], ["O", 0.0924, 0.6362, 0.7071], ["Er", 0.6031, 0.7148, 0.7393], ["Sc", 0.0224, 0.2821, 0.8687], ["Er", 0.6965, 0.9415, 0.8903], ["Sc", 0.5401, 0.1169, 0.7178], ["O", 0.6781, 0.8235, 0.9609], ["Sc", 0.0264, 0.9852, 0.8329], ["Sc", 0.658, 0.1505, 0.949], ["Sc", 0.8087, 0.2336, 0.7637], ["Er", 0.672, 0.1228, 0.8258], ["Er", 0.3507, 0.8461, 0.931], ["O", 0.8314, 0.8829, 0.7363], ["Sc", 0.3282, 0.5096, 0.6588], ["O", 0.5489, 0.1973, 0.8536], ["O", 0.2079, 0.2357, 0.7148], ["Sc", 0.9776, 0.1574, 0.9409], ["O", 0.1667, 0.8365, 0.6363], ["O", 0.9854, 0.8061, 0.9123], ["O", 0.4872, 0.7952, 0.9067], ["O", 0.381, 0.0092, 0.7507], ["O", 0.9329, 0.1508, 0.742], ["O", 0.9763, 0.3102, 0.6838], ["Er", 0.8104, 0.6615, 0.8794], ["O", 0.2911, 0.5385, 0.699], ["O", 0.665, 0.8025, 0.7838], ["O", 0.8888, 0.524, 0.8994], ["O", 0.5127, 0.5124, 0.9612], ["O", 0.1675, 0.8341, 0.959], ["O", 0.148, 0.3097, 0.9626], ["O", 0.8028, 0.4784, 0.6833], ["O", 0.8041, 0.1016, 0.7945], ["O", 0.6463, 0.0363, 0.744], ["O", 0.9888, 0.0132, 0.634], ["O", 0.6508, 0.1094, 0.9086], ["Sc", 0.9853, 0.6385, 0.9362], ["O", 0.3717, 0.6786, 0.6373], ["Er", 0.094, 0.3558, 0.7214], ["Sc", 0.7759, 0.032, 0.7116], ["O", 0.1485, 0.4851, 0.8625], ["O", 0.8298, 0.1621, 0.9638], ["O", 0.3707, 0.5007, 0.9118], ["O", 0.9351, 0.0471, 0.6869], ["O", 0.6779, 0.114, 0.6867], ["Sc", 0.1655, 0.9835, 0.9352], ["Er", 0.5446, 0.8926, 0.6605], ["Er", 0.1764, 0.4807, 0.9355], ["O", 0.6813, 0.3009, 0.7388], ["O", 0.9754, 0.4882, 0.637], ["O", 0.0455, 0.9979, 0.7881], ["O", 0.2844, 0.7662, 0.8627], ["O", 0.0693, 0.1585, 0.8489], ["O", 0.814, 0.6554, 0.6377], ["Er", 0.5005, 0.3781, 0.8421], ["O", 0.1819, 0.3523, 0.6354], ["Sc", 0.6488, 0.7601, 0.8259], ["O", 0.0099, 0.9985, 0.9605], ["Sc", 0.8193, 0.3082, 0.6605], ["Sc", 0.4813, 0.9204, 0.7691], ["Sc", 0.2949, 0.7181, 0.713], ["O", 0.6794, 0.5122, 0.8182], ["O", 0.3295, 0.1851, 0.634], ["O", 0.6351, 0.3165, 0.9568], ["O", 0.7468, 0.3154, 0.7964]]}, "structure_after_r2scan": {"lattice_angstrom": [[9.567, 5.524, 0.0], [-9.567, 5.524, 0.0], [0.0, 0.0, 47.09]], "sites_fractional": [["Ga", 0.9986, 0.4983, 0.5991], ["Ga", 0.1671, 0.834, 0.5982], ["Ga", 0.9996, 0.0016, 0.5958], ["Ga", 0.1676, 0.3346, 0.5961], ["Ga", 0.3386, 0.6731, 0.5987], ["Ga", 0.3292, 0.167, 0.597], ["Ga", 0.5005, 0.5006, 0.5879], ["Ga", 0.6681, 0.8388, 0.5959], ["Ga", 0.497, 0.0034, 0.5957], ["Ga", 0.6679, 0.3313, 0.596], ["Ga", 0.8333, 0.6653, 0.5976], ["Ga", 0.8339, 0.1668, 0.5951], ["N", 0.1681, 0.6659, 0.5846], ["N", 0.3294, 0.0004, 0.5822], ["N", 0.1655, 0.169, 0.5819], ["N", 0.3339, 0.5037, 0.5827], ["N", 0.5, 0.8361, 0.5825], ["N", 0.5009, 0.333, 0.5822], ["N", 0.6689, 0.6693, 0.5826], ["N", 0.8336, 0.0014, 0.5813], ["N", 0.6668, 0.1668, 0.582], ["N", 0.8336, 0.5011, 0.583], ["N", 0.9984, 0.8318, 0.5836], ["N", 0.0021, 0.3364, 0.5826], ["Ga", 0.1665, 0.6665, 0.5423], ["Ga", 0.3322, 0.9993, 0.5412], ["Ga", 0.1664, 0.1668, 0.5409], ["Ga", 0.3308, 0.5007, 0.5403], ["Ga", 0.4996, 0.8337, 0.5412], ["Ga", 0.5, 0.3307, 0.5401], ["Ga", 0.6697, 0.6694, 0.5402], ["Ga", 0.8338, 0.0007, 0.5405], ["Ga", 0.6667, 0.1662, 0.5407], ["Ga", 0.8342, 0.5005, 0.5415], ["Ga", 0.0004, 0.8333, 0.5416], ["Ga", 0.0001, 0.3343, 0.5413], ["N", 0.0, 0.5, 0.5271], ["N", 0.1667, 0.8333, 0.5271], ["N", 0.0, 0.0, 0.5271], ["N", 0.1667, 0.3333, 0.5271], ["N", 0.3333, 0.6667, 0.5271], ["N", 0.3333, 0.1667, 0.5271], ["N", 0.5, 0.5, 0.5271], ["N", 0.6667, 0.8333, 0.5271], ["N", 0.5, 0.0, 0.5271], ["N", 0.6667, 0.3333, 0.5271], ["N", 0.8333, 0.6667, 0.5271], ["N", 0.8333, 0.1667, 0.5271], ["Ga", 0.0, 0.5, 0.4855], ["Ga", 0.1667, 0.8333, 0.4855], ["Ga", 0.0, 0.0, 0.4855], ["Ga", 0.1667, 0.3333, 0.4855], ["Ga", 0.3333, 0.6667, 0.4855], ["Ga", 0.3333, 0.1667, 0.4855], ["Ga", 0.5, 0.5, 0.4855], ["Ga", 0.6667, 0.8333, 0.4855], ["Ga", 0.5, 0.0, 0.4855], ["Ga", 0.6667, 0.3333, 0.4855], ["Ga", 0.8333, 0.6667, 0.4855], ["Ga", 0.8333, 0.1667, 0.4855], ["N", 0.1667, 0.6667, 0.4719], ["N", 0.3333, 1.0, 0.4719], ["N", 0.1667, 0.1667, 0.4719], ["N", 0.3333, 0.5, 0.4719], ["N", 0.5, 0.8333, 0.4719], ["N", 0.5, 0.3333, 0.4719], ["N", 0.6667, 0.6667, 0.4719], ["N", 0.8333, 1.0, 0.4719], ["N", 0.6667, 0.1667, 0.4719], ["N", 0.8333, 0.5, 0.4719], ["N", 0.0, 0.8333, 0.4719], ["N", 1.0, 0.3333, 0.4719], ["Ga", 0.1667, 0.6667, 0.4304], ["Ga", 0.3333, 1.0, 0.4304], ["Ga", 0.1667, 0.1667, 0.4304], ["Ga", 0.3333, 0.5, 0.4304], ["Ga", 0.5, 0.8333, 0.4304], ["Ga", 0.5, 0.3333, 0.4304], ["Ga", 0.6667, 0.6667, 0.4304], ["Ga", 0.8333, 1.0, 0.4304], ["Ga", 0.6667, 0.1667, 0.4304], ["Ga", 0.8333, 0.5, 0.4304], ["Ga", 0.0, 0.8333, 0.4304], ["Ga", 1.0, 0.3333, 0.4304], ["N", 0.0, 0.5, 0.4168], ["N", 0.1667, 0.8333, 0.4168], ["N", 0.0, 0.0, 0.4168], ["N", 0.1667, 0.3333, 0.4168], ["N", 0.3333, 0.6667, 0.4168], ["N", 0.3333, 0.1667, 0.4168], ["N", 0.5, 0.5, 0.4168], ["N", 0.6667, 0.8333, 0.4168], ["N", 0.5, 0.0, 0.4168], ["N", 0.6667, 0.3333, 0.4168], ["N", 0.8333, 0.6667, 0.4168], ["N", 0.8333, 0.1667, 0.4168], ["Ga", 0.0, 0.5, 0.3752], ["Ga", 0.1667, 0.8333, 0.3752], ["Ga", 0.0, 0.0, 0.3752], ["Ga", 0.1667, 0.3333, 0.3752], ["Ga", 0.3333, 0.6667, 0.3752], ["Ga", 0.3333, 0.1667, 0.3752], ["Ga", 0.5, 0.5, 0.3752], ["Ga", 0.6667, 0.8333, 0.3752], ["Ga", 0.5, 0.0, 0.3752], ["Ga", 0.6667, 0.3333, 0.3752], ["Ga", 0.8333, 0.6667, 0.3752], ["Ga", 0.8333, 0.1667, 0.3752], ["N", 0.1667, 0.6667, 0.3616], ["N", 0.3333, 1.0, 0.3616], ["N", 0.1667, 0.1667, 0.3616], ["N", 0.3333, 0.5, 0.3616], ["N", 0.5, 0.8333, 0.3616], ["N", 0.5, 0.3333, 0.3616], ["N", 0.6667, 0.6667, 0.3616], ["N", 0.8333, 1.0, 0.3616], ["N", 0.6667, 0.1667, 0.3616], ["N", 0.8333, 0.5, 0.3616], ["N", 0.0, 0.8333, 0.3616], ["N", 1.0, 0.3333, 0.3616], ["H", 0.3333, 1.0, 0.34], ["H", 0.1667, 0.1667, 0.34], ["H", 0.3333, 0.5, 0.34], ["H", 0.5, 0.8333, 0.34], ["H", 0.6667, 0.6667, 0.34], ["H", 0.6667, 0.1667, 0.34], ["H", 0.8333, 0.5, 0.34], ["H", 0.0, 0.8333, 0.34], ["H", 1.0, 0.3333, 0.34], ["Ga", 0.0006, 0.4974, 0.9994], ["Ga", 0.1661, 0.8314, 0.9988], ["Ga", 0.0032, 0.9985, 0.0001], ["Ga", 0.1662, 0.3301, 0.0008], ["Ga", 0.336, 0.6665, 0.999], ["Ga", 0.3306, 0.1659, 0.9961], ["Ga", 0.5019, 0.502, 0.0001], ["Ga", 0.6692, 0.8327, 0.9996], ["Ga", 0.4951, 0.9941, 0.0016], ["Ga", 0.6625, 0.3351, 0.9974], ["Ga", 0.8332, 0.6646, 0.9991], ["Ga", 0.8354, 0.1668, 0.0027], ["N", 0.1691, 0.6673, 0.0129], ["N", 0.3303, 0.0007, 0.0126], ["N", 0.1687, 0.1644, 0.0135], ["N", 0.3337, 0.4995, 0.0133], ["N", 0.5018, 0.8311, 0.0139], ["N", 0.4965, 0.3307, 0.0121], ["N", 0.6688, 0.6661, 0.0138], ["N", 0.836, 0.9986, 0.0138], ["N", 0.6642, 0.1677, 0.0126], ["N", 0.831, 0.496, 0.0124], ["N", 0.0009, 0.8311, 0.0133], ["N", 0.0012, 0.3338, 0.0147], ["Ga", 0.1674, 0.6671, 0.0545], ["Ga", 0.332, 0.0006, 0.0544], ["Ga", 0.1675, 0.1662, 0.0548], ["Ga", 0.3335, 0.5003, 0.0548], ["Ga", 0.5002, 0.8324, 0.0551], ["Ga", 0.4991, 0.3323, 0.0541], ["Ga", 0.6673, 0.6666, 0.0549], ["Ga", 0.8338, 0.9991, 0.0552], ["Ga", 0.6661, 0.1676, 0.0547], ["Ga", 0.8327, 0.4992, 0.0543], ["Ga", 0.0002, 0.8329, 0.0547], ["Ga", 0.0008, 0.3342, 0.0555], ["N", 0.0, 0.5, 0.0687], ["N", 0.1667, 0.8333, 0.0687], ["N", 0.0, 0.0, 0.0687], ["N", 0.1667, 0.3333, 0.0687], ["N", 0.3333, 0.6667, 0.0687], ["N", 0.3333, 0.1667, 0.0687], ["N", 0.5, 0.5, 0.0687], ["N", 0.6667, 0.8333, 0.0687], ["N", 0.5, 0.0, 0.0687], ["N", 0.6667, 0.3333, 0.0687], ["N", 0.8333, 0.6667, 0.0687], ["N", 0.8333, 0.1667, 0.0687], ["Ga", 0.0, 0.5, 0.1103], ["Ga", 0.1667, 0.8333, 0.1103], ["Ga", 0.0, 0.0, 0.1103], ["Ga", 0.1667, 0.3333, 0.1103], ["Ga", 0.3333, 0.6667, 0.1103], ["Ga", 0.3333, 0.1667, 0.1103], ["Ga", 0.5, 0.5, 0.1103], ["Ga", 0.6667, 0.8333, 0.1103], ["Ga", 0.5, 0.0, 0.1103], ["Ga", 0.6667, 0.3333, 0.1103], ["Ga", 0.8333, 0.6667, 0.1103], ["Ga", 0.8333, 0.1667, 0.1103], ["N", 0.1667, 0.6667, 0.1239], ["N", 0.3333, 1.0, 0.1239], ["N", 0.1667, 0.1667, 0.1239], ["N", 0.3333, 0.5, 0.1239], ["N", 0.5, 0.8333, 0.1239], ["N", 0.5, 0.3333, 0.1239], ["N", 0.6667, 0.6667, 0.1239], ["N", 0.8333, 1.0, 0.1239], ["N", 0.6667, 0.1667, 0.1239], ["N", 0.8333, 0.5, 0.1239], ["N", 0.0, 0.8333, 0.1239], ["N", 1.0, 0.3333, 0.1239], ["Ga", 0.1667, 0.6667, 0.1655], ["Ga", 0.3333, 1.0, 0.1655], ["Ga", 0.1667, 0.1667, 0.1655], ["Ga", 0.3333, 0.5, 0.1655], ["Ga", 0.5, 0.8333, 0.1655], ["Ga", 0.5, 0.3333, 0.1655], ["Ga", 0.6667, 0.6667, 0.1655], ["Ga", 0.8333, 1.0, 0.1655], ["Ga", 0.6667, 0.1667, 0.1655], ["Ga", 0.8333, 0.5, 0.1655], ["Ga", 0.0, 0.8333, 0.1655], ["Ga", 1.0, 0.3333, 0.1655], ["N", 0.0, 0.5, 0.1791], ["N", 0.1667, 0.8333, 0.1791], ["N", 0.0, 0.0, 0.1791], ["N", 0.1667, 0.3333, 0.1791], ["N", 0.3333, 0.6667, 0.1791], ["N", 0.3333, 0.1667, 0.1791], ["N", 0.5, 0.5, 0.1791], ["N", 0.6667, 0.8333, 0.1791], ["N", 0.5, 0.0, 0.1791], ["N", 0.6667, 0.3333, 0.1791], ["N", 0.8333, 0.6667, 0.1791], ["N", 0.8333, 0.1667, 0.1791], ["Ga", 0.0, 0.5, 0.2206], ["Ga", 0.1667, 0.8333, 0.2206], ["Ga", 0.0, 0.0, 0.2206], ["Ga", 0.1667, 0.3333, 0.2206], ["Ga", 0.3333, 0.6667, 0.2206], ["Ga", 0.3333, 0.1667, 0.2206], ["Ga", 0.5, 0.5, 0.2206], ["Ga", 0.6667, 0.8333, 0.2206], ["Ga", 0.5, 0.0, 0.2206], ["Ga", 0.6667, 0.3333, 0.2206], ["Ga", 0.8333, 0.6667, 0.2206], ["Ga", 0.8333, 0.1667, 0.2206], ["N", 0.1667, 0.6667, 0.2342], ["N", 0.3333, 1.0, 0.2342], ["N", 0.1667, 0.1667, 0.2342], ["N", 0.3333, 0.5, 0.2342], ["N", 0.5, 0.8333, 0.2342], ["N", 0.5, 0.3333, 0.2342], ["N", 0.6667, 0.6667, 0.2342], ["N", 0.8333, 1.0, 0.2342], ["N", 0.6667, 0.1667, 0.2342], ["N", 0.8333, 0.5, 0.2342], ["N", 0.0, 0.8333, 0.2342], ["N", 1.0, 0.3333, 0.2342], ["H", 0.3333, 1.0, 0.2559], ["H", 0.1667, 0.1667, 0.2559], ["H", 0.3333, 0.5, 0.2559], ["H", 0.5, 0.8333, 0.2559], ["H", 0.6667, 0.6667, 0.2559], ["H", 0.6667, 0.1667, 0.2559], ["H", 0.8333, 0.5, 0.2559], ["H", 0.0, 0.8333, 0.2559], ["H", 1.0, 0.3333, 0.2559], ["O", 0.0261, 0.3007, 0.9106], ["O", 0.3515, 0.6689, 0.9593], ["Er", 0.3016, 0.0527, 0.7929], ["O", 0.8523, 0.6729, 0.9604], ["O", 0.4541, 0.9873, 0.808], ["Er", 0.8722, 0.5284, 0.8081], ["O", 0.491, 0.9855, 0.9625], ["Er", 0.0369, 0.9977, 0.7185], ["O", 0.828, 0.5731, 0.7662], ["O", 0.6262, 0.9092, 0.8471], ["O", 0.6, 0.422, 0.8876], ["O", 0.9989, 0.8373, 0.6883], ["O", 0.4992, 0.5811, 0.8444], ["O", 0.8485, 0.1804, 0.6341], ["Er", 0.8344, 0.8478, 0.6621], ["O", 0.0166, 0.5049, 0.9609], ["O", 0.4823, 0.0035, 0.6343], ["O", 0.4822, 0.4649, 0.6708], ["O", 0.6764, 0.8443, 0.6343], ["O", 0.9763, 0.4061, 0.7502], ["Er", 0.0155, 0.6684, 0.6657], ["O", 0.307, 0.9892, 0.9056], ["Sc", 0.5206, 0.6687, 0.9362], ["O", 0.4161, 0.7372, 0.7473], ["O", 0.956, 0.634, 0.8471], ["Sc", 0.01, 0.1852, 0.6545], ["Er", 0.7213, 0.308, 0.8859], ["O", 0.217, 0.991, 0.8354], ["Er", 0.6082, 0.3932, 0.7726], ["Er", 0.3657, 0.9799, 0.8607], ["O", 0.8837, 0.006, 0.9127], ["Sc", 0.0916, 0.6193, 0.8732], ["O", 0.164, 0.6537, 0.9144], ["O", 0.8327, 0.8152, 0.8459], ["O", 0.6684, 0.3288, 0.6352], ["Er", 0.3305, 0.023, 0.6594], ["O", 0.4266, 0.2665, 0.7996], ["Sc", 0.6614, 0.472, 0.6576], ["O", 0.5291, 0.4798, 0.7383], ["O", 0.69, 0.728, 0.907], ["O", 0.837, 0.2538, 0.8571], ["Er", 0.3751, 0.6244, 0.8733], ["Sc", 0.8638, 0.977, 0.7748], ["O", 0.4347, 0.1841, 0.696], ["O", 0.3206, 0.1659, 0.9556], ["Sc", 0.8428, 0.8312, 0.9372], ["Sc", 0.4077, 0.3425, 0.7071], ["O", 0.6451, 0.8225, 0.6952], ["Er", 0.4769, 0.3555, 0.9319], ["Er", 0.8817, 0.5064, 0.7288], ["O", 0.384, 0.8859, 0.6912], ["O", 0.0868, 0.6362, 0.7075], ["Er", 0.6015, 0.7087, 0.74], ["Sc", 0.0232, 0.2799, 0.8688], ["Er", 0.693, 0.9373, 0.8911], ["Sc", 0.5348, 0.1062, 0.7186], ["O", 0.6781, 0.8208, 0.9609], ["Sc", 0.0295, 0.9773, 0.8339], ["Sc", 0.6566, 0.1488, 0.9481], ["Sc", 0.8065, 0.2264, 0.7638], ["Er", 0.6766, 0.1227, 0.8264], ["Er", 0.3488, 0.8411, 0.9307], ["O", 0.8275, 0.8755, 0.7366], ["Sc", 0.3264, 0.5051, 0.6597], ["O", 0.5528, 0.1971, 0.8536], ["O", 0.2023, 0.2275, 0.7139], ["Sc", 0.9771, 0.1579, 0.9408], ["O", 0.1643, 0.8318, 0.6374], ["O", 0.9841, 0.8038, 0.9117], ["O", 0.4862, 0.793, 0.9066], ["O", 0.3848, 0.0033, 0.7526], ["O", 0.9333, 0.1414, 0.7418], ["O", 0.9724, 0.3054, 0.6844], ["Er", 0.8112, 0.6578, 0.88], ["O", 0.2819, 0.5307, 0.6994], ["O", 0.662, 0.797, 0.7839], ["O", 0.8875, 0.5211, 0.8998], ["O", 0.5132, 0.509, 0.961], ["O", 0.1705, 0.8352, 0.9584], ["O", 0.1473, 0.3125, 0.9624], ["O", 0.8013, 0.4755, 0.684], ["O", 0.8, 0.094, 0.7946], ["O", 0.646, 0.0308, 0.7444], ["O", 0.9855, 0.01, 0.6343], ["O", 0.6549, 0.1106, 0.9076], ["Sc", 0.9859, 0.6364, 0.9358], ["O", 0.3744, 0.6753, 0.6378], ["Er", 0.0906, 0.3456, 0.7214], ["Sc", 0.7695, 0.0225, 0.712], ["O", 0.155, 0.483, 0.8632], ["O", 0.8275, 0.1606, 0.9636], ["O", 0.3697, 0.5002, 0.9119], ["O", 0.9289, 0.0416, 0.6868], ["O", 0.6729, 0.1042, 0.6868], ["Sc", 0.1682, 0.9827, 0.9343], ["Er", 0.5419, 0.8865, 0.6614], ["Er", 0.1768, 0.4798, 0.9349], ["O", 0.6791, 0.2938, 0.7391], ["O", 0.9748, 0.4902, 0.6378], ["O", 0.0454, 0.9928, 0.7897], ["O", 0.2886, 0.7635, 0.8626], ["O", 0.0657, 0.148, 0.8508], ["O", 0.8124, 0.655, 0.6384], ["Er", 0.5057, 0.3765, 0.842], ["O", 0.1806, 0.3487, 0.6358], ["Sc", 0.651, 0.7592, 0.8267], ["O", 0.0122, 0.9987, 0.96], ["Sc", 0.8163, 0.3046, 0.6613], ["Sc", 0.486, 0.9141, 0.7706], ["Sc", 0.2896, 0.7111, 0.7138], ["O", 0.6768, 0.503, 0.817], ["O", 0.3284, 0.1749, 0.6347], ["O", 0.6336, 0.3147, 0.9565], ["O", 0.7458, 0.3083, 0.7965]]}, "definitions": "The barrier for holes is the channel's valence edge less the insulator's, and that for electrons is the insulator's conduction edge less the channel's. By our own rule, the glass's valence edge passes over one filled level for every 20 anions, which in oxides usually puts it 0.2 to 0.7 eV under the highest, and with nitrogen can put it further. Its conduction edge passes over up to as many empty levels that are spread over fewer than ten atoms.", "run_times": ["r²SCAN and HSE06 on the channel's crystal in our DFT code (4 atoms): 11 s on 16 vCPUs (Intel Xeon).", "melt, quench and vibrations of the glass with PET-MAD, 6 runs (100 atoms): 2,528 to 2,619 s each on 4 vCPUs (AMD EPYC).", "r²SCAN relaxation of the glass in our DFT code, 6 runs (100 atoms): 196 to 622 s each on 16 vCPUs (Intel Xeon).", "levels of the glass in our DFT code, once with HSE06 and twice with dielectric-dependent PBE0, 6 runs (100 atoms): 238 to 430 s each on 16 vCPUs (AMD EPYC, Intel Xeon).", "melt and quench of the insulator on the channel with PET-MAD, 10 runs (282 atoms): 744 to 2,513 s each on 16 vCPUs (AMD EPYC, Intel Xeon).", "r²SCAN relaxation of the stack in our DFT code, 10 runs (372 atoms): 472 to 1,473 s each on 16 vCPUs (AMD EPYC, Intel Xeon)."]}